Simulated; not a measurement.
{"formula": "Zr2AlGe", "space_group": "P2_1/m", "property": "Bader charges", "method": {"name": "r²SCAN, with Bader's analysis of the density", "program": "our DFT code", "known_error": "In our tests on over 100 crystals, our DFT code's and VASP's mean charges of an element differed by 0.01 e in the median, and by about 0.3 e at most, in perchlorates, where our DFT code's match a calculation with all the electrons."}, "notes": ["A Bader charge is not an oxidation state: in a salt it's usually smaller, and in an alloy it also counts how the atoms share the space.", "Our own script averages the atoms' charges, and gives any maximum of the density on a bond between two like atoms of a non-metal or metalloid to those atoms.", "Electrons between the atoms, as in an electride, count as an atom's unless the density has a maximum there."], "structure": {"cell": {"a": 5.472, "b": 3.852, "c": 7.786, "beta": 110.2}, "sites": [["Zr", "2e", 0.2069, 0.25, 0.4251], ["Zr", "2e", 0.7227, 0.25, 0.9317], ["Al", "2e", 0.6219, 0.25, 0.2899], ["Ge", "2e", 0.1335, 0.25, 0.7921]], "relaxed_in": "r²SCAN", "starting_structure": "a calculated one from the Alexandria database"}, "values": {"mean_charges_e": {"Zr": 1.23, "Al": -0.3, "Ge": -2.16}, "mean_basin_volumes_Å3": {"Zr": 16.7, "Al": 18.0, "Ge": 25.6}}, "ground_state": {"method": "r²SCAN", "program": "our DFT code", "energy_above_hull_meV_per_atom": 24, "magnetic_order": "none"}, "run_times": {"this_property": ["Our DFT code, r²SCAN single point with Bader charges (8 atoms, 616 k-points): 16 s on 16 vCPUs (AMD EPYC)."]}}